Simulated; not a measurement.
{"formula": "LiInVCl6", "space_group": "P-31c", "property": "effective masses", "method": {"name": "r²SCAN+U without spin–orbit coupling or phonons, as the bare bands' conductivity masses, averaged over each edge's carriers at 300 K", "program": "The DFT code and BoltzTraP2 26.3.1"}, "notes": ["A carrier's mass is the harmonic mean over directions.", "The distance to the next band is the least at one k-point, among the states within 0.1 eV of the edge.", "The masses are averaged over magnetic domains.", "Spin–orbit coupling on its heavy atoms can change the masses markedly.", "The moments are held in their order, which a real crystal may have lost at 300 K. Another order, even of nearly the same energy, can halve or double a heavy mass.", "These masses can depend strongly on the U, and with the same U two codes differed by a quarter in one of our tests. Real carriers in such a crystal may hop as small polarons, which are left out.", "The remaining notes are on the crystal's structure and ground state.", "In our tests on five chlorides and bromides, the gap in r²SCAN with a U was up to 1.5 eV too narrow.", "r²SCAN+U can choose the wrong magnetic order, or give one to a crystal that really has none."], "caution": "Some of these results are doubtful; see the notes after them.", "values": {"electron_mass_mₑ": 1.3, "electron_masses_by_direction_mₑ": {"in the ab plane": 1.2, "along c": 1.4}, "electron_density_of_states_mass_mₑ": 1.1, "effective_density_of_conduction_states_at_300_K_per_cm3": 2.9e+19, "distance_to_the_next_conduction_band_of_its_spin_eV": 0.13, "hole_mass_mₑ": 13, "hole_masses_by_direction_mₑ": {"in the ab plane": 11, "along c": 22}, "hole_density_of_states_mass_mₑ": 10, "effective_density_of_valence_states_at_300_K_per_cm3": 8.3e+20, "distance_to_the_next_valence_band_of_its_spin_eV": 0.0}, "structure": {"cell": {"a": 6.364, "c": 11.652}, "sites": [["Li", "2b", 0, 0, 0], ["In", "2c", "1/3", "2/3", 0.25], ["V", "2d", "2/3", "1/3", 0.25], ["Cl", "12i", 0.0048, 0.3483, 0.629]], "relaxed_in": "r²SCAN+U (U = 1 eV on V)", "starting_structure": "a calculated one from the Alexandria database"}, "ground_state": {"method": "r²SCAN+U", "program": "dft", "energy_above_hull_meV_per_atom": 12, "magnetic_order": "antiferromagnetic"}, "notes_on_the_results": {"notes": ["The magnetic cell is twice as large as the crystal's primitive cell. That folds the bands, so the next band can be the same one, brought from another wavevector."], "on_the_method": {"known_error": "We have no test on magnets or on bands as narrow as its holes', whose masses depend strongly on the functional and the U, and whose real carriers often hop as small polarons."}}, "run_times": {"this_property": ["r²SCAN+U single point with band energies, 5 runs (36 atoms, 72 k-points, spin-polarised): from 89 s (bands at 26 k-points) to 5.3 min (bands at 320 k-points) on 16 vCPUs (Intel Xeon), summing to 17 min.", "BoltzTraP2, band interpolation and Boltzmann transport (36 atoms, 20 bands, 291 irreducible k-points): 4 s on 4 vCPUs (AMD EPYC).", "Together these used 4.4 vCPU-hours."]}}